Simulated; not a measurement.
{"formula": "Na2PuSnCl8", "space_group": "P2/m", "property": "Mössbauer parameters", "of": {"nucleus": "119Sn"}, "method": {"name": "r²SCAN", "program": "dft", "known_error": "In our tests its isomer shifts missed 27 measured ones by 0.12 mm/s on average, and its splittings were typically a quarter off, and too large for tin(II)."}, "notes": ["The parameters are for atoms at rest. Velocities are for the γ ray of 23.87 keV. They are calculated without the U, on the structure and in the magnetic order that r²SCAN+U gave. The splitting has the sign of eQVzz, for the excited level's tabulated quadrupole moment Q of −132 mb (Stone, IAEA, INDC(NDS)-0833, 2021).", "The hyperfine field rests on the calculated magnetic order, leaves out its orbital and dipolar parts, and isn't given as a value. At Sb in Pd₂MnSb it was 15% too large (Phys. Rev. C 13, OSTI 7362589).", "The isomer shift is against CaSnO₃ or SnO₂, from the density at the nucleus by a straight line that is fitted to the measured shifts of 27 sites. How well it ranks similar crystals hasn't been tested.", "Spin–orbit coupling is left out, which can move the gradients at and beside Pu and Sn. In our tests it moved some heavy elements' by next to nothing, and Bi's in Bi₂Se₃ by over half.", "The gradients are those of the magnetic state, whose order, uneven filling of the orbitals or slight distortion can give a site a gradient or an asymmetry that the structure's symmetry forbids.", "The remaining notes are on the crystal's structure and ground state.", "r²SCAN+U can choose the wrong magnetic order, or give one to a crystal that really has none."], "caution": "The crystal's structure or ground state is in some doubt; see the notes after the results.", "structure": {"cell": {"a": 6.25, "b": 8.359, "c": 6.468, "beta": 92.94}, "sites": [["Na", "2i", 0, 0.2519, 0], ["Pu", "1g", 0.5, 0, 0.5], ["Sn", "1h", 0.5, 0.5, 0.5], ["Cl", "2m", 0.2277, 0, 0.1692], ["Cl", "2n", 0.2321, 0.5, 0.1853], ["Cl", "4o", 0.2837, 0.2583, 0.661]], "relaxed_in": "r²SCAN+U (U = 1 eV on Pu)", "starting_structure": "a calculated one from the Alexandria database"}, "values": {"sites": {"Sn": {"isomer_shift_mm_per_s": 2.83, "quadrupole_splitting_mm_per_s": 0.75, "Vzz_1e21_V_per_m2": -8.78, "asymmetry": 0.39, "Vzz_axis": "towards a neighbouring Cl", "contact_hyperfine_field_T": null}}}, "ground_state": {"method": "r²SCAN+U", "program": "dft", "energy_above_hull_meV_per_atom": 82, "magnetic_order": "antiferromagnetic"}, "notes_on_the_results": {"notes": ["At Sn the calculation gives a contact hyperfine field of size 603.8 T.", "By Löwdin's projections, Sn's valence shell holds 1.55 s and 1.50 p electrons, of which the p orbital along the axis of Vzz holds 0.52 electrons, and the two across it 0.49 each on average. These counts move charge from anions to cations, so they compare only between sites with like neighbours, and to about 0.03 electron. In our tests an imbalance of under 0.2 electron followed the gradient poorly. In a few test crystals an s electron was worth about +3.6 mm/s of shift, and a p electron −0.4.", "The remaining notes are on the crystal's structure and ground state.", "The ground state's moments on plutonium are the spins alone, without the orbital moments that spin–orbit coupling brings. The real moments on plutonium, and their order, may be quite different, or they may vanish.", "The electrons with a U may settle in several states, and this is the lowest that a search found in this cell."]}, "run_times": {"this_property": ["r²SCAN single point, 3 runs (24 atoms, spin-polarised): from 84 s (18 k-points) to 4.4 min (72 k-points) on 16 vCPUs (Intel Xeon), summing to 9.4 min.", "r²SCAN single point with electric field gradients (24 atoms, 72 k-points, spin-polarised): 3.8 min on 16 vCPUs (Intel Xeon).", "Together these used 3.5 vCPU-hours."]}}